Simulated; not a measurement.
{"film": "amorphous Y₂Si₂O₇", "guest": "Mo", "charge": "0", "method": "Plane-wave PAW DFT in our DFT code, at Γ, in fixed periodic cells with one added atom of the guest. Many starts were proposed by a learned potential, and r²SCAN found every structure here, with a cutoff of 330 eV, coarse grids and a held total spin. Energies are single points at those structures, with a free spin and the program's search for lower electronic states, in r²SCAN, r²SCAN+rVV10 and PBEsol at 570 eV, and in HSE06 and DD-PBE0 at 510 eV. (The cutoffs are smooth, and the program's warnings quote their upper ends, 10% higher.) Another method may prefer another site, spin or path than r²SCAN's. DD-PBE0 is PBE0 with 1/ε∞ of exact exchange, here 0.32. A full shell with a wide gap was tested for a magnetic state only in r²SCAN. There is no spin–orbit coupling, and no thermal or zero-point term. A cell's highest filled and lowest empty Kohn–Sham levels are given where they lie at the guest, shifted for its images, which can put them outside the gap.", "cells": "The film is modelled by 5 periodic cells, with no surface, which were chosen from 8 for a low energy and a wide gap. They were quenched from the melt, with springs to keep hot anions from pairing: 5 by the learned potential NEP89, under 1 GPa, at a median of about 9 K/ps. The learned potential PET-MAD-S 1.6 then annealed each briefly and kept whichever of 210 or more local disturbances lowered it, and r²SCAN+rVV10 relaxed it to zero stress. This record uses 2 of them.", "check_against_measurements": "This film and charge haven't been checked. In the method's main check, which it missed, singly charged ions' barriers in SiO₂ and As₂Se₃ were about a quarter too low. Six looser comparisons were from 56% too low to 31% too high, and four disputed or doubtful measurements were missed by factors of 2 to 9.", "known_errors": "Cells' barriers scatter by a median 21% of their mean. A missed chain leaves a barrier too high, and a missed site too low. Searched twice as hard from another seed, 11 barriers under 2.8 eV moved by a mean of 7% (37% at worst). Higher ones are usually too high: 11 moved by a mean of 12% (39% at worst), mostly downwards. The RPA, at r²SCAN's structures, differed from 113 full shells' barriers by a mean of 4%, and VASP's r²SCAN from 14 barriers by 1%. In cells four times as large, 9 barriers at charge +1 moved by a mean of 1.4%, and 3 other saddles weren't found again. Real films have rarer and deeper traps, and other defects, than a few small cells do.", "film_alone": {"atoms_in_a_cell": {"O": 70, "Si": 20, "Y": 20}, "density_g_per_cm3": 4.04, "r²SCAN_permittivity_at_Γ_as_a_median_of_three_cells": {"static": 10.99, "optical": 3.09}, "gap_at_Γ_eV": {"r²SCAN": 4.9, "r²SCAN+rVV10": 4.79, "PBEsol": 4.26, "HSE06": 6.02, "DD-PBE0": 7.46}}, "definitions": "A cell's barrier is the highest top on the lowest chain of hops found that takes the guest from its lowest site to a site at least 10 Å away, and counts from the lowest site. The search, in r²SCAN, pulled the guest from the low sites in many directions, ran elastic bands between some of them, converged the saddles that mattered, and relaxed to both sides of each. The other methods were run only at the first site and r²SCAN's one or two highest tops, so they can miss their own highest. It's that atom's own barrier, with no field and no other defect. The charge is the whole cell's, and the barrier has no correction for its images. The film's strain energy is that of its atoms as they stand, with the guest taken away, over the untouched film. Its lasting change compares the last site with the first, each emptied and relaxed. Two of the film's atoms count as bonded up to 0.33 Å over their covalent radii's sum, unless both are Si, Ge, B or P and they share two or more N, O or C neighbours. A bond is listed as broken or made only if their distance also changes by over 0.5 Å, and a metal's contacts with metals, Si or Ge aren't listed.", "this_charge's_mean_energy_over_the_stablest_at_mid-gap_eV": {"HSE06": 3.76}, "methods_spread_percent_of_r²SCAN's": 6, "methods_agree_on_the_cells'_order": true, "rates": {"about": "log₁₀ of the rate a second of such a move, from each method's mean barrier, with an assumed prefactor of 10¹³ a second, no field, and the film and the charge unchanged. An error of 0.2 eV is 1.5 powers of ten at 400 °C.", "100 °C": {"r²SCAN": -31.0, "r²SCAN+rVV10": -30.9, "PBEsol": -30.8, "HSE06": -32.7, "DD-PBE0": -33.2, "r²SCAN's_slowest_and_fastest_cells": [-37.4, -24.6]}, "400 °C": {"r²SCAN": -11.4, "r²SCAN+rVV10": -11.3, "PBEsol": -11.3, "HSE06": -12.3, "DD-PBE0": -12.6, "r²SCAN's_slowest_and_fastest_cells": [-14.9, -7.8]}}, "by_cell": {"cell 1": {"search": "20 paths that a learned potential proposed, 1146 pulls (143 of them drawing together atoms of the film that had lost a bond) and 33 bands met 462 sites and 111 converged saddles, in 44,185 force calls, of which the last 7,473 gained little or nothing. It had gone on from a lower site that was found after it first ended.", "r²SCAN": {"lowest_site": {"film's_bonds_changed": {"broken": {"Y–O": 9, "Si–O": 1}, "made": {"Y–O": 8}}, "neighbours_Å": "O 1.99, O 2.20, O 2.20, O 2.37, Si 2.38", "guest's_Bader_charge_e": 1.05, "cell's_moment_μB": 2.0, "guest's_Hirshfeld_moment_μB": 1.63, "highest_filled_level": {"over_the_film's_valence_edge_eV": 3.14, "share_on_the_guest": 0.57}, "lowest_empty_level": {"over_the_film's_valence_edge_eV": 4.78, "share_on_the_guest": 0.48}, "film's_strain_energy_eV": 6.81, "atoms_within_3.6_Å_of_the_guest_xyz": "O 1.89 -0.62 -0.15; O -0.03 -1.20 1.84; O -2.13 0.48 -0.30; O -0.01 0.41 -2.33; Si 0.90 1.96 1.01; Y -0.97 0.43 3.04; Si -0.52 -2.72 1.80; Si -3.08 0.72 0.98; Y 2.27 -1.02 -2.28; O -0.17 3.22 1.05; Si 0.91 1.63 -2.91; O -2.83 -0.41 2.07; O 2.34 2.61 0.53; O 1.08 1.96 2.77; O 0.40 -3.51 0.69; Y -2.44 0.94 -2.47"}, "highest_top": {"distance_from_the_lowest_site_Å": 7.7, "film's_bonds_changed_since_then": {"broken": {"Y–O": 13}, "made": {"Y–O": 9, "Si–O": 1}}, "neighbours_Å": "O 2.12, O 2.18, O 2.23, O 2.29, Y 2.69, O 2.76", "guest's_Bader_charge_e": 0.95, "cell's_moment_μB": 2.0, "guest's_Hirshfeld_moment_μB": 2.24, "highest_filled_level": {"over_the_film's_valence_edge_eV": 3.74, "share_on_the_guest": 0.29}, "lowest_empty_level": {"over_the_film's_valence_edge_eV": 4.81, "share_on_the_guest": 0.36}, "film's_strain_energy_eV": 5.64}, "hops": [{"top_eV": 2.19, "top_is": "the highest point of a pull or a band, as no saddle converged", "neighbours_at_the_top_Å": "O 1.98, O 2.18, O 2.21, O 2.48, Si 2.51, Si 2.61", "next_site_eV": 1.6, "guest_moves_Å": 0.1, "film's_largest_move_Å": 1.4, "lesser_sites_passed": 1}, {"top_eV": 2.32, "neighbours_at_the_top_Å": "O 2.04, O 2.13, O 2.13, O 2.38, Si 2.66, Y 3.38", "next_site_eV": 0.96, "neighbours_there_Å": "O 2.13, O 2.14, O 2.36, Si 2.50, O 2.60", "guest_moves_Å": 1.7, "film's_largest_move_Å": 1.1, "lesser_sites_passed": 1}, {"top_eV": 2.57, "neighbours_at_the_top_Å": "O 2.18, O 2.27, Si 2.33, O 2.50, O 2.51", "next_site_eV": 2.1, "neighbours_there_Å": "O 2.13, O 2.17, O 2.20, O 2.20", "guest_moves_Å": 2.3, "film's_largest_move_Å": 0.8, "lesser_sites_passed": 2}, {"top_eV": 3.09, "next_site_eV": 2.26, "neighbours_there_Å": "O 2.07, O 2.16, O 2.20, O 2.29, Y 2.79, Y 2.87", "guest_moves_Å": 3.6, "film's_largest_move_Å": 0.7, "lesser_sites_passed": 3}, {"top_eV": 3.73, "neighbours_at_the_top_Å": "O 2.12, O 2.18, O 2.23, O 2.29, Y 2.69, O 2.76", "next_site_eV": 2.92, "neighbours_there_Å": "O 2.11, O 2.24, O 2.30, O 2.52, Y 3.23", "guest_moves_Å": 2.8, "film's_largest_move_Å": 3.2, "lesser_sites_passed": 2}, {"top_eV": 3.14, "top_is": "the highest point of a pull or a band, as no saddle converged", "neighbours_at_the_top_Å": "O 2.06, O 2.09, O 2.59, Y 3.01", "next_site_eV": 2.01, "neighbours_there_Å": "O 2.11, O 2.18, O 2.20, O 2.25, O 2.29, Si 2.49", "guest_moves_Å": 2.0, "film's_largest_move_Å": 2.1, "lesser_sites_passed": 5}], "film's_bonds_changed_at_the_end": {"broken": {"Y–O": 22, "Si–O": 1}, "made": {"Y–O": 21, "Si–O": 1}}, "lasting_change_in_the_film_eV": 2.38}}}, "doubts": ["Some of these results are doubtful; see the notes after them."], "notes_on_the_results": {"doubts": ["In cell 1 the guest leaves the film damaged, so a lower way probably exists, which may be a collective one."]}, "run_times": ["further relaxations at one charge, in r²SCAN at the searches' cutoff, in our DFT code, 2 runs (111 atoms): 150 to 166 s each on one H100.", "a stretch of the search for hops, in r²SCAN at the searches' cutoff, in our DFT code, 9 runs (111 atoms): 624 to 4,236 s each on one H100.", "searches for saddles and their ends with a learned potential, and not DFT, 6 runs (111 atoms): 681 to 911 s each on one shared H100.", "saddles from proposed paths, in r²SCAN at the searches' cutoff, in our DFT code, 3 runs (111 atoms): 375 to 686 s each on one H100.", "bands that could complete a lower chain, in r²SCAN at the searches' cutoff, in our DFT code, 3 runs (111 atoms): 64 to 157 s each on one H100.", "relaxations of the film with the guest taken out, in r²SCAN at the searches' cutoff, in our DFT code, 3 runs (110 atoms): 288 to 460 s each on 4 vCPUs (AMD EPYC 9755).", "single points in r²SCAN, with the search for lower states, in our DFT code, 9 runs (110 to 111 atoms): 93 to 1,154 s each on 8 vCPUs (AMD EPYC 9755).", "single points in r²SCAN, then r²SCAN+rVV10, then PBEsol, with the search for lower states, in our DFT code, 5 runs (111 atoms): 241 to 392 s each on 8 vCPUs (AMD EPYC 9755).", "single points in HSE06, then DD-PBE0, with the search for lower states, in our DFT code, 5 runs (111 atoms): 29 to 49 s each on one H100."]}